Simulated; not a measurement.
{"fragment": "C2H2", "formula": "C2H2", "face": "Al₃Ta(110)", "about": "Part of a network of reactions for the thermal atomic layer deposition of Al3Ta on itself. The slab was cut from the crystal at rev-vdW-DF2's lattice (a = 3.846, c = 8.550 Å), and is 8.1 Å thick, with its lowest 57% of atoms held and Al outermost. In rev-vdW-DF2 it had the lowest surface energy of 23 endings of 9 low-index faces that aren't polar, each in its smallest cell, at chemical potentials midway between those of the film's equilibria with its two neighbouring solids. In rev-vdW-DF2's tests of this slab with Cl, CO and an adatom, a finer k-mesh than the energies' moved an energy of adsorption by up to 0.01 eV (0.7%), a wider cell (where the site was the same) by 0.01 eV (0.6%), and more held layers by 0.04 eV (2.3%), where the percentages are of those energies' mean size.", "method": "Plane-wave PAW DFT. rev-vdW-DF2 made the structures and vibrations, from starts that learned potentials proposed, and r²SCAN+rVV10, optB88-vdW and RPBE are single points on those structures. optB88-vdW is close kin to rev-vdW-DF2, so their agreement shows little, and RPBE has no dispersion, so it binds large fragments too weakly. A star marks what is adsorbed. Each fragment is alone in its cell on a clean face, where a film that grows is crowded and rough. Energies are electronic, with no zero-point energy unless they say so. The slab is Al66Ta18, with its lowest 48 atoms held, in a cell of 1.40 nm² by 25 Å, with a dipole correction. Its k-mesh is 2×2 shifted for structures and 3×3 for energies, which are extrapolated from a Gaussian smearing of 0.2 eV. Each energy had a search for lower electronic states. rev-vdW-DF2's also tested for a magnet, and the other methods have spin only where it found one. Free molecules and solids were relaxed in rev-vdW-DF2 too, in cells and meshes of their own, and each method has one cutoff for them and the slab. Atoms count as bonded within 1.22 times the sum of their covalent radii plus 0.1 Å, and hollows of different stacking aren't told apart. Wavenumbers are with the slab held still, so by the reduced mass the stretch of a bond to one of its atoms is too low, by up to about half where that atom is much the lighter.", "search": "The learned potential PET-MAD relaxed 40 starts, which were made by docking it at random sites. It then tried 16 changes to the lowest. Another learned potential relaxed 96 more starts. DFT relaxed 3 of the proposed structures.", "known_errors": ["Against 9 binding energies of H, O and small molecules on Ru, Rh and Ir, derived from measurements, the mean absolute error was 0.33 eV (29% of the mean size) in rev-vdW-DF2, 0.49 (43%) in r²SCAN+rVV10, 0.33 (29%) in optB88-vdW and 0.29 (25%) in RPBE. In rev-vdW-DF2, all of them were too strong. RPBE's error is mostly that of NH₃ and two alkanes, which it binds too weakly or not at all. In rev-vdW-DF2, 7 differences between them of over 0.2 eV (0.61 on average) were 25% off, and 100% had the right sign. So rev-vdW-DF2 missed our pass mark (0.2 eV and 25%, with differences under 50% off and 85% right in sign). Trends between faces are barely tested. No measured case had a halogen, a precursor or a large ligand, or was on Mo or a compound.", "A random 75 early fragments were searched again, about three times as hard and from another seed. In rev-vdW-DF2 that found a state over 0.1 eV lower (3% of a mean formation energy) in 6 of them, by at most 0.8 eV. The larger ones among them had had about 50 to 65 starts on PET-MAD, where later ones have 112."], "adsorption_energy_eV": {"reaction": "C2H2(g) → C2H2*", "rev-vdW-DF2": -1.78, "r²SCAN+rVV10": -1.87, "optB88-vdW": -1.75, "RPBE": -1.16, "range": "0.71 eV, 43% of their mean size (0.12 eV without RPBE)", "signs": "agree"}, "formation_energy_eV": {"reaction": "2 CH4(g) → C2H2* + 3 H2(g)", "rev-vdW-DF2": 2.73, "r²SCAN+rVV10": 3.04, "optB88-vdW": 2.68, "RPBE": 3.37, "range": "0.69 eV, 23% of their mean size (0.36 eV without RPBE)", "signs": "agree"}, "desorption": {"about": "Whole, by detailed balance with an ideal gas, assuming that every collision sticks with no barrier, on 15 sites a nm². It may react sooner. The adsorbate's atoms vibrate harmonically on a rigid slab, with imaginary modes and those under 50 cm⁻¹ raised to that, which understates the entropy of what is loosely bound.", "°C": [200, 300, 400], "rev-vdW-DF2_zero_point_change_on_adsorbing_eV": 0.08, "free_energy_of_adsorption_at_10_Pa_eV": {"rev-vdW-DF2": [-0.53, -0.27, -0.01], "r²SCAN+rVV10": [-0.62, -0.36, -0.11], "optB88-vdW": [-0.5, -0.24, 0.02], "RPBE": [0.09, 0.35, 0.6]}, "log10_rate_constant_per_s": {"rev-vdW-DF2": [-1.4, 1.8, 4.0], "r²SCAN+rVV10": [-2.4, 1.0, 3.3], "optB88-vdW": [-1.1, 2.0, 4.2], "RPBE": [5.1, 7.2, 8.6], "range": [7.5, 6.2, 5.3], "range_without_RPBE": [1.3, 1.0, 0.9]}}, "in_rev-vdW-DF2": {"bonded": "C to 1 Al and 1 Ta; C to 2 Al", "bonds_to_the_slab_Å": {"C1–Al(s)": [2.14], "C1–Ta(s)": [2.28], "C3–Al(s)": [1.98, 2.13]}, "own_bonds_Å": {"C1–H2": 1.1, "C1–C3": 1.41, "C3–H4": 1.1}, "bader_charge_e": -1.71, "bader_charges_e": {"C1": -0.69, "H2": -0.01, "C3": -1.04, "H4": 0.02}, "work_function_eV": {"clean": 4.01, "with_it": 3.94}, "d_band_centre_of_the_bonded_atoms_when_clean_eV": 0.47, "largest_move_of_a_slab_atom_Å": 0.26, "wavenumbers_cm-1": "222 290 304 426 540 696 921 1016 1204 1223 2893 2967", "poses_and_their_eV_above_it_on_the_structures_mesh": [["C to 1 Al and 1 Ta; C to 2 Al", 0.0], ["C to 1 Al and 1 Ta (×2)", 0.05], ["C to 2 Al and 1 Ta (×2)", 0.1]], "structure_Å": "C1 0.00 0.00 0.98; H2 -0.60 0.60 1.69; C3 0.51 -1.22 1.48; H4 0.37 -1.52 2.53; Ta(s) 0.35 0.63 -1.17; Al(s) -1.01 -1.64 0.05; Al(s) 1.89 -1.70 0.13"}, "run_times": ["a search for a fragment's poses with the learned potential PET-MAD (88 atoms): 194 s on 16 vCPUs (Intel Xeon).", "relaxations with a learned potential, and not DFT (88 atoms): 13 s on one shared H100.", "rev-vdW-DF2 relaxation of a slab, 4 runs (84 to 88 atoms): 35 to 71 s each on 16 vCPUs (AMD EPYC).", "rev-vdW-DF2 single point on a slab, with a search for lower electronic states, 4 runs (84 to 88 atoms): 18 to 240 s each on 16 vCPUs (AMD EPYC).", "r²SCAN+rVV10 single point on a slab, with a search for lower electronic states, 2 runs (84 to 88 atoms): 126 to 160 s each on 16 vCPUs (AMD EPYC).", "optB88-vdW single point on a slab, with a search for lower electronic states, 2 runs (84 to 88 atoms): 29 to 59 s each on 16 vCPUs (AMD EPYC).", "RPBE single point on a slab, with a search for lower electronic states, 2 runs (84 to 88 atoms): 28 to 38 s each on 16 vCPUs (AMD EPYC).", "rev-vdW-DF2 force constants of an adsorbate by finite differences in the DFT code (88 atoms): 347 s on 16 vCPUs (AMD EPYC)."]}